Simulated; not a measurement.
{"formula": "Ta4Ga2N", "space_group": "Pbam", "property": "optical response and colour of a metal", "method": {"name": "r²SCAN", "program": "dft", "known_error": "In our tests on 21 metals, its reflectance near 633 nm missed the measured one by 4 percentage points in the median, but by 19 to 28 in copper, TiN and AuAl₂, and in an earlier test by 38 in VN."}, "notes": ["The spectrum is that of independent particles, without local fields or spin–orbit coupling. The free electrons' damping isn't calculated, but taken as 0.1 eV. The transitions between bands are smeared by 0.1 eV, and their lifetimes, which would smooth peaks and dips, are left out.", "A reflectance is a flat surface's at normal incidence, and the colour is that of its mirror reflection in daylight. They and ε are means over polarisations. The film is free-standing and has that mean ε, and the sunlight is AM1.5G. The sphere is far smaller than the wavelength, and a value for a range is a mean over photon energy.", "The lowest plasmon is taken as the first energy at which ε₁ rises through zero with an ε₂ under 2, or under 5 if that zero is sharp. The strongest peak of energy loss can lie far higher. Over 8 eV ε₁ often grazes zero, so the plasmon can be many eV wide, and another zero could have counted. Its energy hasn't been tested against measurement."], "values": {"unscreened_plasma_energy_of_free_electrons_eV": 3.49, "least_unscreened_plasma_energy_over_polarisations_eV": 2.38, "polarisation_of_plasmon_and_onset": "along c", "lowest_plasmon_eV": 20.46, "interband_onset_eV": null, "reflectance_percent": {"450 nm": 50, "550 nm": 50, "633 nm": 52, "650 nm": 52}, "permittivity_at_633_nm": {"ε1": 5.9, "ε2": 22}, "interband_ε2": {"0.5 eV": 44, "0.75 eV": 32, "1 eV": 29, "1.25 eV": 25, "1.5 eV": 23, "2 eV": 21, "3 eV": 18, "5 eV": 10}, "colour_CIELAB": {"L*": 76, "a*": 1, "b*": 0, "C*": 1}, "sunlight_absorbed_by_an_opaque_piece_percent": 46, "daylight_through_a_10_nm_film_percent": 22, "width_of_hyperbolic_range_eV": 0.0, "absorption_of_a_small_sphere_in_water_um2_per_um3": {"400 to 700 nm": 12, "700 to 1350 nm": 4.8}, "mean_interband_ε2_from_800_to_2500_nm": 30}, "structure": {"cell": {"a": 7.206, "b": 9.857, "c": 3.04}, "sites": [["Ta", "4g", 0.1818, 0.08, 0], ["Ta", "4h", 0.1389, 0.8024, 0.5], ["Ga", "4g", 0.0621, 0.3734, 0], ["N", "2b", 0, 0, 0.5]], "relaxed_in": "r²SCAN", "starting_structure": "a calculated one from the Alexandria database"}, "ground_state": {"method": "r²SCAN", "program": "dft", "energy_above_hull_meV_per_atom": 112, "magnetic_order": "none"}, "notes_on_the_results": {"notes": ["The free electrons' plasma energy is 3.49 eV (2.4 along a, 2.7 along b and 4.9 along c). The plasmon is given for light polarised along c, where the crystal conducts best. That polarisation's ε₁ first rises through zero at 1.45 eV, but with an ε₂ of 20 that is too damped to count as a plasmon. The lowest zero that is sharp, or has little loss, is the plasmon at 20.46 eV.", "For light polarised along c, the ε₂ of the transitions between bands is already over 1 at 0.3 eV, the lowest energy that is looked at, so no onset is given. A clear window, in which it stays under 1 just above the plasmon, is looked for only where the plasmon lies under 5 eV.", "The absorption of a small sphere of it in water has no strong, clear peak between 0.5 and 5 eV, but rises to 43 μm² per μm³ by 5 eV. The sphere's plasmon needs ε₁ near −3.5 and a small ε₂.", "From 4.92 eV to 6.93 eV, ε₁ is negative for one polarisation and positive for another, and that is the widest of several such stretches. But to count as hyperbolic it has to be larger in size than ε₂ in both, and no such range is 0.05 eV wide. Within that stretch it comes nearest at 6.08 eV, where ε is 1.3 + 9.7i along a, 2.3 + 11i along b and −1.6 + 8.5i along c."]}, "run_times": {"this_property": ["r²SCAN single point with independent-particle optics (14 atoms, 252 k-points, 106 empty bands): 40 min on 16 vCPUs (AMD EPYC)."]}}